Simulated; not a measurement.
{"material": "amorphous Si₆₉Y₃₁ oxynitride with 50% N", "nominal_atomic_percent": {"N": 29.81, "O": 29.81, "Si": 27.87, "Y": 12.52}, "how_its_cells_were_made": "The learned potential PET-MAD-S 1.6 cooled 6 melts of about 104 atoms (starting temperature 3900 to 4300 K) at 86 to 94 K/ps, with its pressure corrected to DFT's, to 45% of their starting temperature, and then to 300 K in a few ps. VASP, in r²SCAN+rVV10 without spin, then relaxed each glass's atoms and volume at 0 K. Springs kept the hot anions from pairing. So fast a quench leaves more disorder than a real glass has, and the composition may really crystallise or unmix.", "cell": "Number 1 of 6. One cell's values scatter about the glass's.", "atoms_in_the_cell": {"N": 31, "O": 31, "Si": 29, "Y": 13}, "structure": {"method": "A learned potential's quench, last relaxed in r²SCAN+rVV10 by our DFT code.", "cubic_cell_side_angstrom": 11.035, "positions_angstrom": {"N": [[2.61, 8.92, 6.25], [10.75, 4.63, 1.15], [1.67, 8.94, 3.4], [8.38, 3.95, 2.28], [6.68, 5.56, 4.01], [4.55, 8.87, 3.8], [7.49, 3.91, 6.18], [0.24, 9.57, 7.97], [10.1, 1.73, 4.66], [5.77, 5.07, 1.46], [3.07, 5.03, 0.09], [5.36, 4.62, 9.76], [1.15, 7.21, 0.84], [0.02, 6.17, 9.69], [9.69, 0.6, 1.33], [3.52, 5.52, 7.86], [0.62, 5.88, 7.0], [3.72, 7.53, 1.67], [9.66, 2.81, 10.56], [5.72, 9.63, 10.47], [5.26, 0.61, 8.86], [9.37, 4.63, 8.15], [9.36, 6.87, 0.56], [9.24, 5.88, 5.51], [7.4, 8.62, 1.54], [7.22, 6.32, 7.46], [7.67, 2.34, 8.55], [7.13, 7.93, 5.13], [10.98, 8.28, 5.53], [3.07, 4.38, 2.7], [7.93, 4.55, 10.57]], "O": [[4.05, 0.42, 6.41], [9.45, 10.57, 6.32], [3.38, 7.09, 9.98], [7.53, 1.02, 10.91], [1.61, 1.64, 0.95], [8.85, 7.02, 3.2], [4.55, 2.75, 1.08], [10.83, 9.08, 10.52], [8.61, 10.77, 3.86], [1.01, 1.85, 6.78], [10.24, 8.88, 2.01], [8.94, 8.27, 7.38], [0.88, 3.82, 8.8], [5.61, 0.6, 2.18], [6.44, 9.12, 7.41], [3.62, 3.87, 5.33], [9.58, 0.22, 9.55], [1.06, 10.95, 5.09], [5.53, 2.57, 6.98], [3.67, 1.85, 3.52], [3.34, 9.65, 8.79], [3.53, 0.15, 10.91], [6.6, 6.93, 10.6], [7.58, 1.16, 6.01], [1.41, 10.09, 1.12], [1.4, 2.76, 4.35], [3.22, 2.17, 8.18], [5.99, 3.02, 3.26], [1.14, 0.23, 9.78], [8.1, 8.87, 9.93], [0.51, 5.74, 4.29]], "Si": [[10.89, 10.26, 9.44], [11.02, 5.13, 8.39], [4.95, 1.97, 2.54], [6.81, 4.37, 2.79], [2.99, 3.3, 3.93], [9.2, 1.18, 10.91], [10.17, 9.17, 6.76], [10.87, 6.18, 0.34], [7.21, 2.49, 6.93], [9.12, 4.06, 0.77], [1.45, 9.1, 5.04], [6.84, 8.54, 10.93], [7.36, 7.9, 6.79], [10.9, 6.48, 5.57], [1.97, 0.3, 0.2], [3.19, 8.52, 2.94], [8.65, 3.5, 9.28], [2.79, 6.77, 0.51], [0.61, 1.55, 5.27], [4.07, 4.37, 1.4], [4.43, 10.37, 9.76], [3.91, 5.47, 9.5], [8.9, 0.6, 5.19], [0.47, 8.74, 0.92], [7.97, 6.59, 4.51], [8.92, 7.83, 1.81], [4.51, 1.44, 7.57], [8.36, 5.16, 6.83], [6.4, 5.32, 10.87]], "Y": [[2.14, 7.56, 8.03], [5.44, 4.9, 6.25], [10.84, 10.9, 2.92], [10.4, 4.14, 3.54], [2.19, 3.85, 7.02], [7.55, 10.9, 1.94], [5.79, 7.4, 2.79], [4.8, 9.47, 5.84], [5.84, 2.35, 10.2], [7.34, 10.62, 8.84], [1.15, 3.43, 10.92], [8.78, 6.87, 9.4], [2.06, 10.98, 7.45]]}}, "density": {"method": "The volume that VASP's r²SCAN+rVV10 gave after the learned potential's quench.", "known_error": "It was 4% from the measured density (root mean square) in 45 oxide glasses and dense films.", "g_per_cm3": 3.58}, "thermal_conductivity": {"method": "Calculated by the harmonic theory of Allen and Feldman, in r²SCAN+rVV10 without spin, by our plane-wave PAW DFT code. That relaxed the cell's atoms again at its volume, to 0.003 eV/Å, and found its force constants by perturbation theory, at 500 eV and Γ. They were interpolated to 4×4×4 wavevectors, with the long-ranged forces of the Born charges. A mode's diffusivity sums its couplings to the others by the heat flux, and we gave that sum's delta function a Gaussian's standard deviation of 1.4 meV, which is four spacings of the lower half of the modes. The modes have Bose–Einstein statistics, and the structure is frozen at every temperature. Anharmonicity, the long free paths of sound waves, any electrons' heat and a film's interfaces are left out.", "known_error": "It usually reads low, and it failed its check on films. For about 55 bulk oxide glasses at room temperature, it gave a median 0.8 of the measured value, and 0.65 to 1.1 for eight in ten. About a quarter of those were measured as diffusivities, which we multiplied by our own heat capacities. For 19 oxide and nitride films the median was 0.8 too, but that range was 0.5 to 1.6, and it predicted the changes between one laboratory's films no better than assuming none. In–Zn and In–Ga–Zn oxides read 0.45 to 0.75, and no oxide of Hf or Zr could be checked. Other temperatures are nearly unchecked, and the cold values can be much lower still, as Si₃N₄'s was at 100 K.", "at_300_k_w_per_m_k": 0.759, "along_x_y_and_z_at_300_k_w_per_m_k": [0.789, 0.746, 0.742], "by_temperature_w_per_m_k": {"100 K": 0.357, "150 K": 0.507, "200 K": 0.616, "250 K": 0.698, "300 K": 0.759, "400 K": 0.843, "500 K": 0.894, "600 K": 0.926}}, "dielectric_response": {"method": "Perturbation theory in r²SCAN+rVV10 by our DFT code, on a shifted 2×2×2 mesh, with the ions' part from the harmonic modes at Γ. One soft mode can dominate that part in a cell.", "known_error": "These weren't themselves checked against measurements. In 356 oxide cells both constants were a median 2% above those of a method in VASP, whose static constant erred by about 25% against measured oxides. That one was 1.6 to 1.8 times too high for five of nine films with much La or Zr, and only 0.4 to 0.6 of the four highest measured constants, those of Nb₂O₅, SrTa₂O₆, LaLuO₃ and a bismuth borate.", "electronic_dielectric_constant": 3.66, "static_dielectric_constant": 10.8, "mean_born_charges_e": {"N": -2.41, "O": -2.06, "Si": 3.15, "Y": 3.62}}, "run_times": ["r²SCAN+rVV10 relaxation, perturbation theory with a field and Allen–Feldman sums in our DFT code (104 atoms): 375 s on 16 vCPUs (AMD EPYC)."]}